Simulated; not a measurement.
{"formula": "C11H6AgNO4", "space_group": "P-1", "property": "spin–orbit splittings at the band edges", "method": {"name": "r²SCAN with spin–orbit coupling", "program": "dft", "known_error": "In our tests on 11 semiconductors with no atom heavier than tellurium, r²SCAN's split-off energies were typically 5% under the measured ones (in Carrier and Wei, arXiv:cond-mat/0403409), while its gaps are usually too narrow, and its spin splittings have had only one test against measurement (Sakano et al., arXiv:1205.3005)."}, "notes": ["The bands, and so the gap, were made self-consistent with spin–orbit coupling, with no atom moved.", "The crystal has an inversion, which with time reversal keeps every level twofold, so no band's spins are split.", "Coordinates of k are in the reciprocal axes of the conventional cell.", "The remaining notes are on the crystal's structure and ground state.", "r²SCAN+rVV10 puts Cu's and Ag's filled d levels too high, so such a compound's gap is typically 0.6 to 1.1 eV too narrow, and can close."], "structure": {"cell": {"a": 6.392, "b": 8.784, "c": 9.146, "alpha": 78.32, "beta": 73.16, "gamma": 67.46}, "sites": [["Ag", "2i", 0.1298, 0.3946, 0.2893], ["C", "2i", 0.0167, 0.7416, 0.3906], ["C", "2i", 0.1315, 0.7547, 0.2212], ["C", "2i", 0.1981, 0.0185, 0.2342], ["C", "2i", 0.2007, 0.8919, 0.1474], ["C", "2i", 0.2386, 0.6419, 0.9905], ["C", "2i", 0.2649, 0.5116, 0.9111], ["C", "2i", 0.2813, 0.9041, 0.9902], ["C", "2i", 0.3029, 0.7791, 0.907], ["C", "2i", 0.3474, 0.5192, 0.7542], ["C", "2i", 0.3889, 0.7832, 0.7456], ["C", "2i", 0.4095, 0.6556, 0.6706], ["O", "2i", 0.1208, 0.6205, 0.4726], ["O", "2i", 0.1789, 0.1488, 0.5671], ["O", "2i", 0.1869, 0.1588, 0.173], ["O", "2i", 0.2205, 0.9625, 0.3747], ["N", "2i", 0.1522, 0.6343, 0.1458], ["H", "2i", 0.206, 0.0511, 0.4387], ["H", "2i", 0.2194, 0.4061, 0.976], ["H", "2i", 0.3301, 1.0102, 0.9312], ["H", "2i", 0.3698, 0.4179, 0.6937], ["H", "2i", 0.4282, 0.8911, 0.6821], ["H", "2i", 0.4705, 0.6604, 0.5471]], "relaxed_in": "r²SCAN+rVV10", "starting_structure": "a measured one from the Crystallography Open Database"}, "values": {"r²SCAN_gap_without_the_coupling_eV": 2.42, "r²SCAN_gap_with_the_coupling_eV": 2.39, "valence_top_at": "near k = (0.08, 0.25, 0.25)", "conduction_bottom_at": "near k = (−0.33, 0.21, 0.13)", "valence_spin_splitting_meV": 0, "valence_spin_splitting_coefficient_α_eV_Å": 0, "conduction_spin_splitting_meV": 0, "conduction_spin_splitting_coefficient_α_eV_Å": 0}, "ground_state": {"method": "r²SCAN+rVV10", "program": "dft", "energy_above_hull_meV_per_atom": 232, "magnetic_order": "none"}, "notes_on_the_results": {"notes": ["Without the coupling, neither edge is a threefold level that lies clear of the other bands, so no split-off energy is given."]}, "run_times": {"this_property": ["r²SCAN single point, 2 runs (46 atoms): 7 s (24 k-points) and 20 s (96 k-points) on 16 vCPUs (AMD EPYC).", "r²SCAN single point with band energies, 3 runs (46 atoms, 24 k-points): from 10 s (bands at 31 k-points) to 20 s (bands at 118 k-points) on 16 vCPUs (AMD EPYC), summing to 41 s.", "r²SCAN+SOC single point with band energies (46 atoms, 24 k-points, with a search for the band edges over many further k-points): 32 s on 16 vCPUs (AMD EPYC).", "Together these used 27 vCPU-minutes."]}}